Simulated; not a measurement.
{"formula": "Li6TeO6", "space_group": "R-3", "property": "Raman spectrum", "method": {"name": "harmonic modes at Γ, from force constants, Born charges and Raman tensors by perturbation theory in r²SCAN, with Placzek's formula for a powder's areas at 532 nm and 300 K, off resonance", "program": "The DFT code, with our own scripts for the modes, their symmetries and their areas", "known_error": "In our tests on 40 insulators, half of 110 measured Raman lines were met within 1.4%, and nine in ten within 7%; the line of largest area was the one that is measured strongest in 8 of 10 crystals (whose spectra we took from memory), and no efficiency was set against a measured one."}, "notes": ["Strongest means of largest area. Widths aren't calculated, and a narrow line may stand taller.", "Only a few kinds of bond are examined in naming a mode's motion, so it may also stretch others.", "The values leave out spin–orbit coupling.", "The remaining notes are on the crystal's structure and ground state.", "The gap in r²SCAN is typically 20 to 30% too narrow, by our tests."], "caution": "The crystal's structure or ground state is in some doubt; see the notes after the results.", "structure": {"cell": {"a": 7.889, "c": 6.96}, "sites": [["Li", "18f", 0.0272, 0.2685, 0.6731], ["Te", "3a", 0, 0, 0], ["O", "18f", 0.0642, 0.225, 0.1592]], "relaxed_in": "r²SCAN", "starting_structure": "a measured one from the Crystallography Open Database"}, "values": {"lines_allowed_by_symmetry": 12, "strongest_line_cm-1": 702, "strongest_line_percent_of_area": 46, "strongest_line_efficiency_1e-9_per_cm_per_sr": 180, "total_efficiency_1e-9_per_cm_per_sr": 390, "lines": [{"frequency_cm-1": 122, "symmetry": "Ag", "area_percent_of_strongest": 55, "kinetic_energy_and_motion": "O 53%, Li 47%"}, {"frequency_cm-1": 223, "symmetry": "Eg", "area_percent_of_strongest": 4, "kinetic_energy_and_motion": "O 84%, Li 16%; turns TeO₆ groups"}, {"frequency_cm-1": 308, "symmetry": "Eg", "area_percent_of_strongest": 3, "kinetic_energy_and_motion": "Li 84%, O 16%"}, {"frequency_cm-1": 337, "symmetry": "Ag", "area_percent_of_strongest": "<1", "kinetic_energy_and_motion": "Li 56%, O 44%"}, {"frequency_cm-1": 371, "symmetry": "Ag", "area_percent_of_strongest": 10, "kinetic_energy_and_motion": "Li 88%"}, {"frequency_cm-1": 430, "symmetry": "Ag", "area_percent_of_strongest": 8, "kinetic_energy_and_motion": "O 77%, Li 23%; bends TeO₆ groups"}, {"frequency_cm-1": 448, "symmetry": "Eg", "area_percent_of_strongest": 2, "kinetic_energy_and_motion": "Li 87%"}, {"frequency_cm-1": 474, "symmetry": "Eg", "area_percent_of_strongest": 7, "kinetic_energy_and_motion": "O 71%, Li 29%; bends TeO₆ groups"}, {"frequency_cm-1": 531, "symmetry": "Ag", "area_percent_of_strongest": 6, "kinetic_energy_and_motion": "Li 86%"}, {"frequency_cm-1": 538, "symmetry": "Eg", "area_percent_of_strongest": 2, "kinetic_energy_and_motion": "Li 71%, O 29%"}, {"frequency_cm-1": 634, "symmetry": "Eg", "area_percent_of_strongest": 17, "kinetic_energy_and_motion": "O 87%; stretches Te–O antisymmetrically"}, {"frequency_cm-1": 702, "symmetry": "Ag", "area_percent_of_strongest": 100, "kinetic_energy_and_motion": "O 100%; stretches Te–O symmetrically"}], "optical_modes_by_where_symmetry_allows_them": {"Raman": "6Ag + 6Eg", "infrared": "6Au + 6Eu"}, "mean_electronic_permittivity": 2.9}, "ground_state": {"method": "r²SCAN", "program": "dft", "energy_above_hull_meV_per_atom": 0, "magnetic_order": "none"}, "notes_on_the_results": {"notes": ["In the vibration at 702 cm⁻¹, with the largest move of an atom taken as 0.1 Å, the first-order changes of length include +0.10 Å for Te–O (1.93 Å long) and −0.10 to 0.00 Å for Li–O (1.94 to 2.06 Å long, and changing most at 2.02).", "A separate calculation of its harmonic spectrum, by frozen waves, found no imaginary mode at its own wavevectors.", "The remaining notes are on the crystal's structure and ground state.", "Learned potentials relaxed some other structures of this formula and put them higher, and DFT didn't calculate them, so one may still be lower."]}, "run_times": {"this_property": ["r²SCAN DFPT Γ-point phonons, permittivity and Born charges with their ground state (13 atoms, 100 k-points, further k-points of its own for the field's response): 14 s on 16 vCPUs (AMD EPYC).", "r²SCAN DFPT Raman tensors and χ⁽²⁾ with their ground state (13 atoms, 3×3×3 k-mesh, 4×4×4 k-mesh for the density and further k-points of its own for the field's response): 29 s on 16 vCPUs (Intel Xeon).", "Together these used 11 vCPU-minutes."]}}